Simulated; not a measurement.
{"formula": "AgInGa2Br8", "space_group": "P-3", "property": "spin–orbit splittings at the band edges", "method": {"name": "r²SCAN with spin–orbit coupling", "program": "dft", "known_error": "In our tests on 11 semiconductors with no atom heavier than tellurium, r²SCAN's split-off energies were typically 5% under the measured ones (in Carrier and Wei, arXiv:cond-mat/0403409), while its gaps are usually too narrow, and its spin splittings have had only one test against measurement (Sakano et al., arXiv:1205.3005)."}, "notes": ["The bands, and so the gap, were made self-consistent with spin–orbit coupling, with no atom moved.", "The crystal has an inversion, which with time reversal keeps every level twofold, so no band's spins are split.", "The remaining notes are on the crystal's structure and ground state.", "r²SCAN+rVV10 puts Cu's and Ag's filled d levels too high, so such a compound's gap is typically 1 to 2 eV too narrow, and can close."], "structure": {"cell": {"a": 6.631, "c": 9.585}, "sites": [["Ag", "1a", 0, 0, 0], ["In", "1b", 0, 0, 0.5], ["Ga", "2d", "1/3", "2/3", 0.2556], ["Br", "2d", "1/3", "2/3", 0.4987], ["Br", "6g", -0.0063, 0.3336, 0.1812]], "relaxed_in": "r²SCAN+rVV10", "starting_structure": "a calculated one from the Alexandria database"}, "values": {"r²SCAN_gap_without_the_coupling_eV": 2.96, "r²SCAN_gap_with_the_coupling_eV": 2.94, "valence_top_at": "M", "conduction_bottom_at": "Γ", "valence_spin_splitting_meV": 0, "valence_spin_splitting_coefficient_α_eV_Å": 0, "conduction_spin_splitting_meV": 0, "conduction_spin_splitting_coefficient_α_eV_Å": 0}, "ground_state": {"method": "r²SCAN+rVV10", "program": "dft", "energy_above_hull_meV_per_atom": 19, "magnetic_order": "none"}, "notes_on_the_results": {"notes": ["Without the coupling, neither edge is a threefold level that lies clear of the other bands, so no split-off energy is given."]}, "run_times": {"this_property": ["r²SCAN single point, 2 runs (12 atoms): 14 s (24 k-points) and 25 s (150 k-points) on 4 vCPUs (Intel Xeon).", "r²SCAN single point with band energies, 2 runs (12 atoms, 24 k-points): 18 s (bands at 10 k-points) and 25 s (bands at 39 k-points) on 4 vCPUs (Intel Xeon).", "r²SCAN+SOC single point with band energies (12 atoms, 24 k-points, with a search for the band edges over many further k-points): 18 s on 16 vCPUs (Intel Xeon).", "Together these used 10 vCPU-minutes."]}}